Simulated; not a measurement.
{"formula": "Sr6Sb2AsS", "space_group": "P2_1/c", "property": "relaxed structure and formation energy", "method": {"name": "r²SCAN+rVV10", "program": "dft"}, "notes": ["The values with spin–orbit coupling rest on a further run, with no atom moved and the spins started along c. All the others leave it out.", "The hull is built from a list of measured and predicted phases of these elements, in the same method. Most of those were relaxed by a learned potential and then loosely by DFT, which in a few left the potential's cell as it was.", "A label such as Sr1 counts that element's sites, in the structure's order.", "Our list of phases has no other structure of this formula, so none was compared."], "caution": "Some of these results are doubtful; see the notes after them.", "values": {"formation_energy_eV_per_atom": -1.406, "energy_above_hull_meV_per_atom": 108, "cohesive_energy_eV_per_atom": 3.75, "band_gap_eV": 0.0, "states_at_fermi_level_per_eV_per_atom": 0.22, "unenhanced_sommerfeld_coefficient_mJ_per_K2_per_mol_of_atoms": 0.52, "density_g_per_cm3": 4.07, "volume_Å3_per_atom": 35.73, "magnetic_order": "ferromagnetic", "kind_of_order_is_decided_in_this_method": false, "net_moment_μB_per_formula_unit": 0.99, "formation_energy_with_spin_orbit_eV_per_atom": -1.407, "band_gap_with_spin_orbit_eV": 0.0, "states_at_fermi_level_with_spin_orbit_per_eV_per_atom": 0.22, "dimensions_of_bonding": 3, "is_polar": false, "nearest_neighbours_Å": {"Sr–S": 2.94, "Sr–As": 2.98, "Sr–Sb": 3.31}, "neighbours": {"Sr1": "1 S at 2.94 Å, 1 As at 2.98 Å and 2 Sb at 3.31 and 3.34 Å [SrSAsSb₂, with angles of 89 to 137°]", "Sr2": "1 S at 3.00 Å, 1 As at 3.06 Å and 3 Sb (1 at 3.35, 1 at 3.50 and 1 at 3.89 Å)", "Sr3": "1 As at 3.02 Å, 1 S at 3.06 Å and 3 Sb (1 at 3.35, 1 at 3.47 and 1 at 3.94 Å)", "Sb": "8 Sr at 3.31 to 3.94 Å [1 more Sr at 4.64 Å]", "As": "6 Sr (2 at 2.98, 2 at 3.02 and 2 at 3.06 Å) [AsSr₆ octahedron, angles 86 to 94°]", "S": "6 Sr (2 at 2.94, 2 at 3.00 and 2 at 3.06 Å) [SSr₆ octahedron, angles 86 to 94°]"}, "lowest_mixture_of_other_formulas": [{"formula": "Sr5Sb2As", "space_group": "Pnma", "share_of_atoms": 0.8, "formation_energy_eV_per_atom": -1.271, "structure_is_from": "the Materials Project"}, {"formula": "SrS", "space_group": "Fm-3m", "share_of_atoms": 0.2, "formation_energy_eV_per_atom": -2.489, "structure_is_from": "the Materials Project"}], "energy_above_that_mixture_meV_per_atom": 108}, "structure": {"cell": {"a": 7.571, "b": 8.561, "c": 13.359, "beta": 124.38}, "sites": [["Sr", "4e", 0.1202, 0.0494, 0.252], ["Sr", "4e", 0.2416, 0.6898, 0.0621], ["Sr", "4e", 0.3888, 0.1886, 0.0646], ["Sb", "4e", 0.2892, 0.0955, 0.7478], ["As", "2a", 0, 0, 0], ["S", "2d", 0.5, 0, 0.5]], "relaxed_in": "r²SCAN+rVV10", "before_relaxation": {"source": "a calculated one from the Alexandria database", "space_group": "P2_1/c", "cell": {"a": 7.648, "b": 8.599, "c": 13.513, "beta": 124.39}, "sites": [["Sr", "4e", 0.1202, 0.0487, 0.2518], ["Sr", "4e", 0.2436, 0.6899, 0.0624], ["Sr", "4e", 0.3884, 0.1888, 0.0654], ["Sb", "4e", 0.2878, 0.0948, 0.7475], ["As", "2a", 0, 0, 0], ["S", "2d", 0.5, 0, 0.5]]}}, "notes_on_the_results": {"notes": ["DFT reaches this structure both by itself and after a learned potential has taken the relaxation's first steps. No distortion of lower symmetry was looked for, except any that an order of spins or orbitals brings, so the crystal may be unstable against one.", "The states at the Fermi level are averaged over about 0.1 eV. Its bands overlap so little that this average may be what gives it most of them, so they and the Sommerfeld coefficient are only rough.", "A rougher run with slight opposed spins ended close enough in energy to parallel spins that those may not be the lowest, so the kind of order isn't decided.", "The formation energy is relative to fcc Sr (ferromagnetic in r²SCAN+rVV10, unlike the real metal; the moments lower that metal by about 8 meV per Sr atom), rhombohedral Sb, grey As and orthorhombic S₈.", "DFT often gives a metal weak moments that the real one lacks, so this one's may not be real.", "It has no gap, as the valence and conduction bands overlap, by at least 0.14 eV.", "With spin–orbit coupling it has no gap, as the valence and conduction bands, of both spins together, overlap by at least 0.14 eV. Without it there is none, as they overlap by at least 0.14 eV. The two overlaps come from different k-points, so a change in them needn't all be the coupling's."], "on_the_method": {"known_error": "On compounds with a large volume per atom in our tests, it missed measured formation enthalpies by 0.06 eV per atom and volumes by 1.7% on average. Its competing phases and elements may have used any of our builds. Put on one zero, their energies agreed within 0.13 meV per atom in nine of ten, but about one magnetic run in fifty ended in another state."}}, "run_times": {"relaxation_and_ground_state": ["The learned potential PET-MAD, first guess at the structure, which DFT may not use (20 atoms): 14 s on 4 vCPUs (AMD EPYC).", "r²SCAN+rVV10 single point, 14 runs (20 atoms): from 12 s to 95 s (both of those: 72 k-points, spin-polarised, light settings) on 16 vCPUs, summing to 10 min.", "r²SCAN+rVV10 relaxation, 6 runs (20 atoms): from 18 s (60 k-points, 5 steps) to 2.1 min (60 k-points, spin-polarised, 6 steps) on 16 vCPUs, summing to 5.6 min.", "r²SCAN+rVV10 single point with band energies, 4 runs (20 atoms, 140 k-points, spin-polarised): from 27 s (bands at 11 k-points) to 2.0 min (bands at 37 k-points) on 16 vCPUs, summing to 5.0 min.", "r²SCAN+rVV10 single point with density of states (20 atoms, 36 k-points, 288-point k-mesh for the density of states, spin-polarised): 80 s on 16 vCPUs (Intel Xeon).", "r²SCAN+rVV10+SOC single point with density of states (20 atoms, 36 k-points, 288-point k-mesh for the density of states): 5.0 min on 16 vCPUs (Intel Xeon).", "r²SCAN+rVV10+SOC single point with band energies (20 atoms, 36 k-points, bands at 16 k-points): 2.2 min on 16 vCPUs (Intel Xeon).", "Together these used 7.8 vCPU-hours."]}}